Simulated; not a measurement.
{"property": "XPS core-level shifts at a defect", "host": "zinc-blende InP", "formula": "InP", "space_group": "F-43m", "defect": "Mg on a site of In next to Se on a site of P", "symbol": "Mg_In–Se_P(0)", "charge": 0, "series": ["Core-level shifts of Se in zinc-blende InP", "Core-level shifts of Mg in zinc-blende InP", "Core-level shifts of the host's atoms around a guest on a site of In next to Se on a site of P in zinc-blende InP"], "method": "Every value is calculated by DFT, and not measured, in the plane-wave PAW program VASP 6.6.1. The cell has 216 sites, on a lattice from r²SCAN in our DFT code, with one mean-value k-point, a cutoff of 320 eV and the PAW files In, Mg_GW, P_GW and Se_GW. The In that gets a hole has In_d instead, whose d shell is in the valence, both with the hole and without, but not in the relaxation or the table of atoms. The start is the lowest state of this charge in an earlier search of many sites, shapes and spins, in r²SCAN and HSE06. Its relaxation is in the meta-GGA r²SCAN, as a closed shell. That state's bonds, charges and core levels are used to choose at most three atoms, within 5.5 Å of the defect. On that structure, r²SCAN, the screened hybrid HSE06 and the GGA PBEsol give each one's binding energy as the difference of two total energies (ΔSCF), without and with a whole core hole. Its electron leaves the cell, the valence electrons relax, and the atoms and the other core electrons are held. The hole has no spin, and there is no spin–orbit coupling. Such an energy holds a constant of the PAW file, so only its shift is given, from a reference in the same supercell. Our own code aligns each cell with the perfect one by its far atoms' core levels, and takes out the potential of a charged defect's images, as Kumagai and Oba's point charges (Phys. Rev. B 89, 195205) in the crystal's calculated static permittivity. Bader charges are from critic2, with the smooth valence density summed in the whole density's basins, so they can differ from all-electron ones. The warm-ups start from neutral atoms' density, which in a charged cell draws a harmless warning from VASP's mixer (BRMIX).", "definitions": "A positive shift is to a higher binding energy. It's that between two peaks of one sample, with one Fermi level, in the limit of few defects. A defect that moves the Fermi level also moves all the peaks together, which isn't counted. A charged defect's own potential is counted, with no screening by free carriers or by a nearby defect of the other sign. The initial-state part is from the Kohn–Sham core level in the ground state, and the screening part is the rest, which is negative where the electrons screen the hole better than at the reference. The final state is the one that an SCF with a closed shell reached, and there are no satellites, widths or intensities. Few atoms lie beside a dilute defect, so a shift doesn't show that its peak could be seen. A small v is a vacancy.", "lab_check": "This method missed its lab check, whose mark was a mean miss of 25%. On 36 shifts of a host's atom with one or two known bonds changed, r²SCAN's mean miss was 0.63 eV, or 56% of the measured shifts' mean size (59% in HSE06 and 52% in PBEsol). Of the 34 that were measured at 0.3 eV or more, it gave 33 the right sign and 1 almost no shift, but it gave the smaller shift of Si–H in silicon the wrong sign. All are lines of O, C, Si, Ge or As, so no metal's line was checked, and none was measured at a lone defect in a bulk crystal. They are of the same bond at a surface, at an interface or in a film, where its strain, screening and charge differ. Our shift was too large in 13 of the 14 where our defect was charged (mostly O–H), and too small in 15 of the 22 where it was neutral. On 6 shifts between two forms of a guest, mostly in heavily doped or implanted samples, r²SCAN's mean miss was 2.55 eV (89%), with every sign right. Most of that miss is from two shifts in SiO₂ between forms of opposite charge, which it made about 2.5 times too large.", "known_error": "In our tests in r²SCAN, a cell about twice as large moved 35 shifts at 16 charged defects by a mean 0.02 eV (1.5% of their mean size) and at most 0.08, and 12 shifts at 6 neutral ones by a mean 0.04 eV (6%) and at most 0.15, at a deep defect in silicon. A cutoff of 600 eV with harder PAW files for the light elements moved 20 shifts by a mean 0.01 eV (0.7%). Like atoms' core levels in the perfect cells differ by up to 0.04 eV, and mostly by under 0.01, so a shift of under 0.1 eV means little. Searching 61 defects again, with three times the random moves, found a lower state at 7 of their 183 stable charges (4%).", "notes": ["With one k-point, atoms that should be alike beside a deep defect in silicon can differ in their places and shifts, and the most shifted of them is the one given. This host's narrow gap probably gives it the same error.", "In our test on one pair of gas molecules, the frozen core of this PAW file for Mg made the Mg 2p shift 13% larger than all-electron ΔSCF's in PySCF."], "lines": [{"line": "Se 3d", "atom": "Se1", "which": "the defect's own Se", "neighbours_in_r²SCAN": "1 Mg at 2.63 Å and 3 In at 2.70 Å", "Bader_charge_in_r²SCAN_e": -0.93, "against": "the line of Se_P(+1) in the same crystal", "shift_eV": {"r²SCAN": -0.34, "HSE06": -0.36, "PBEsol": -0.33}, "agreement_between_methods": "The three methods agree on the sign. They span 0.03 eV, or 9% of their mean size.", "parts_in_r²SCAN_eV": {"initial_state": -0.45, "screening": 0.11}, "alignment_and_images_included_in_r²SCAN_eV": -0.19, "reference_sites_in_r²SCAN": [{"neighbours": "4 In at 2.72 to 2.73 Å", "Bader_charge_e": -0.77}], "shift_in_r²SCAN_in_a_cell_of_512_sites_eV": -0.37}, {"line": "Mg 2p", "atom": "Mg2", "which": "the defect's own Mg", "neighbours_in_r²SCAN": "3 P at 2.49 Å and 1 Se at 2.63 Å", "Bader_charge_in_r²SCAN_e": 1.55, "against": "the line of Mg_In(-1) in the same crystal", "shift_eV": {"r²SCAN": 0.6, "HSE06": 0.61, "PBEsol": 0.55}, "agreement_between_methods": "The three methods agree on the sign. They span 0.06 eV, or 10% of their mean size.", "parts_in_r²SCAN_eV": {"initial_state": 0.56, "screening": 0.04}, "alignment_and_images_included_in_r²SCAN_eV": 0.18, "reference_sites_in_r²SCAN": [{"neighbours": "4 P at 2.51 Å", "Bader_charge_e": 1.55}], "shift_in_r²SCAN_in_a_cell_of_512_sites_eV": 0.61}, {"line": "In 3d", "atom": "In8", "which": "the In whose bonds the defect changes most, or one of several such, which is on or near a site of its own, 2.7 Å from the nearest part of the defect", "neighbours_in_r²SCAN": "3 P at 2.54 Å and 1 Se at 2.70 Å", "Bader_charge_in_r²SCAN_e": 0.85, "against": "the line of In in the perfect crystal", "shift_eV": {"r²SCAN": 0.31, "HSE06": 0.32, "PBEsol": 0.27}, "agreement_between_methods": "The three methods agree on the sign. They span 0.05 eV, or 17% of their mean size.", "parts_in_r²SCAN_eV": {"initial_state": 0.27, "screening": 0.04}, "alignment_and_images_included_in_r²SCAN_eV": -0.01, "reference_sites_in_r²SCAN": [{"neighbours": "4 P at 2.56 Å", "Bader_charge_e": 0.82}], "shift_in_r²SCAN_in_a_cell_of_512_sites_eV": 0.31}], "structure_in_r²SCAN": {"shape": "One Se lies on a 4-fold site of P, with 1 Mg at 2.63 Å and 3 In at 2.70 Å. One Mg lies on a 4-fold site of In, with 3 P at 2.49 Å and 1 Se at 2.63 Å. Those two atoms are 2.63 Å apart.", "largest_force_eV_per_Å": 0.02, "triplet_above_the_closed_shell_at_this_structure_and_k_point_eV": 1.7, "nearest_and_most_shifted_atoms": {"columns": "atom, x, y and z (Å from the defect's middle), Bader charge (e), and initial-state shift (eV; In 3d, Mg 2p, P 2p and Se 3d) from its own site in the perfect crystal, or for one of the defect's own atoms from its reference. The initial-state shifts of In are rough here, with the d shell frozen, which has moved them by up to 0.6 eV, or more than their size", "rows": ["Se1 -0.758 0.759 -0.758 -0.93 -0.45", "Mg2 0.758 -0.759 0.759 +1.55 +0.56", "P3 2.163 0.738 2.163 -1.06 -0.46", "P4 -0.738 -2.163 2.163 -1.06 -0.46", "P5 2.163 -2.163 -0.738 -1.06 -0.46", "In6 -2.317 -0.797 -2.317 +0.85 +0.35", "In7 -2.317 2.317 0.797 +0.85 +0.35", "In8 0.797 2.317 -2.317 +0.85 +0.35", "In9 3.651 -0.689 3.651 +0.82 -0.10", "In10 3.651 -3.651 0.689 +0.82 -0.10", "In11 0.689 -3.651 3.651 +0.82 -0.10", "In12 -2.209 -0.756 3.670 +0.82 -0.07", "In13 3.670 -0.756 -2.209 +0.82 -0.07", "In14 -2.209 -3.670 0.756 +0.82 -0.07", "In15 0.756 2.209 3.670 +0.82 -0.07", "In16 0.756 -3.670 -2.209 +0.82 -0.07", "P17 -0.774 3.727 -3.728 -0.82 +0.11", "P18 -3.727 0.774 -3.728 -0.82 +0.11"]}, "references": {"Mg_In(-1)": "One Mg lies on a 4-fold site of In, with 4 P at 2.51 Å.", "Se_P(+1)": "One Se lies on a 4-fold site of P, with 4 In at 2.72 to 2.73 Å."}, "primitive_cell_Å": ["2.9534 -2.9534 0.0000", "-2.9534 0.0000 -2.9533", "2.9534 2.9534 0.0000"], "supercell_matrix": [[-3, -6, -3], [-3, 0, 3], [-3, 0, -3]], "nearest_image_Å": 17.7}, "run_times": ["r²SCAN relaxation in VASP, with core levels and a triplet's single point, 3 runs (216 atoms): 1,420 to 2,051 s each on 16 vCPUs (AMD EPYC, Intel Xeon).", "r²SCAN relaxation of the perfect cell in VASP, with core levels (216 atoms): 286 s on 16 vCPUs (Intel Xeon).", "r²SCAN single point in VASP, and its Bader charges in critic2, 4 runs (216 atoms): 356 to 716 s each on 16 vCPUs (AMD EPYC, Intel Xeon).", "r²SCAN single points without a core hole and with each, in VASP, from a semilocal warm-up, 6 runs (216 atoms): 763 to 1,843 s each on 16 vCPUs (AMD EPYC, Intel Xeon).", "HSE06 single point without a core hole, in VASP, from a semilocal warm-up, 6 runs (216 atoms): 1,389 to 2,908 s each on 16 vCPUs (AMD EPYC).", "HSE06 single point with a core hole, in VASP, from a semilocal warm-up, 7 runs (216 atoms): 1,617 to 2,738 s each on 16 vCPUs (AMD EPYC, Intel Xeon).", "PBEsol single points without a core hole and with each, in VASP, from a semilocal warm-up, 6 runs (216 atoms): 291 to 1,119 s each on 16 vCPUs (AMD EPYC, Intel Xeon).", "PBEsol single point without a core hole, in VASP, from a semilocal warm-up (216 atoms): 126 s on 16 vCPUs (Intel Xeon).", "r²SCAN relaxation in VASP, with core levels and a triplet's single point, 3 runs (512 atoms): 3,358 to 3,750 s each on 32 vCPUs (Intel Xeon).", "r²SCAN relaxation of the perfect cell in VASP, with core levels (512 atoms): 1,435 s on 32 vCPUs (AMD EPYC).", "r²SCAN single points without a core hole and with each, in VASP, from a semilocal warm-up, 6 runs (512 atoms): 2,796 to 6,266 s each on 32 vCPUs (AMD EPYC, Intel Xeon)."]}